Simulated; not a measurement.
{"formula": "Sb", "space_group": "Im-3m", "property": "phonon spectrum", "method": {"name": "harmonic phonons by finite displacements in r²SCAN+rVV10", "program": "Our DFT code for the forces and phonopy 4.13 for the interpolation, with our own scripts for the force constants and sums", "known_error": "In our tests of r²SCAN, 11 of 136 crystals with a measured structure had an imaginary mode, and in 7 crystals whose lowest mode was at 20i to 73i cm⁻¹, VASP's lay within 9 cm⁻¹ of it."}, "notes": ["The force constants are from frozen waves at 8 distinct wavevectors, on a superlattice that is at least 13 Å across.", "The electrons are smeared by 0.15 eV, which weakens any anomaly that comes from the Fermi surface.", "The zone's boundary is listed only where a wave doubles the cell.", "In a metal an imaginary mode can depend on the functional: in our test on a compound without moments, one of about 70i cm⁻¹ in r²SCAN was a real 75 in PBEsol.", "The k-points can move a metal's low modes far: in our tests a denser mesh raised one by half in one metal, and made a large imaginary one real in another.", "The dispersion's lines are in the reciprocal axes of the conventional cell, and run from Γ up to the wave that doubles the primitive cell. A point with * is interpolated, which is least sure for the lowest branches, and can make a real mode imaginary.", "A negative frequency is an imaginary one.", "The values leave out spin–orbit coupling."], "caution": "Some of these results are doubtful; see the notes after them.", "structure": {"cell": {"a": 3.757}, "sites": [["Sb", "2a", 0, 0, 0]], "relaxed_in": "r²SCAN+rVV10", "starting_structure": "a calculated one from the Materials Project"}, "values": {"has_imaginary_modes": true, "most_imaginary_frequency_cm-1": -72, "most_imaginary_at": "N", "highest_frequency_cm-1": 99, "frequencies_at_zone_boundary_cm-1": {"N": [-72, 41, 57], "H": [23, 23, 23]}, "dispersion_cm-1": {"(ζ, 0, 0)": {"ζ = 0": [0, 0, 0], "ζ = 1/4*": [29, 29, 75], "ζ = 1/2": [18, 18, 96], "ζ = 3/4*": [-34, -34, 35], "ζ = 1": [23, 23, 23]}, "(ζ, ζ, 0)": {"ζ = 0": [0, 0, 0], "ζ = 1/8*": [16, 22, 56], "ζ = 1/4": [28, 36, 86], "ζ = 3/8*": [-48, 43, 77], "ζ = 1/2": [-72, 41, 57]}, "(ζ, ζ, ζ)": {"ζ = 0": [0, 0, 0], "ζ = 1/4*": [62, 62, 79], "ζ = 1/2": [85, 85, 85], "ζ = 3/4*": [-32, 25, 25], "ζ = 5/6*": [-39, -39, -20], "ζ = 1": [23, 23, 23]}}, "density_of_states": {"bin_width_cm-1": 5, "percent_of_modes": [0, 1, 1, 3, 3, 5, 5, 5, 6, 5, 5, 4, 5, 5, 5, 6, 8, 4, 1, 0], "percent_imaginary": 25.0}, "mean_frequency_cm-1": null, "zero_point_energy_meV_per_atom": null, "vibrational_entropy_J_per_K_mol_atoms": null, "isochoric_heat_capacity_J_per_K_mol_atoms": null}, "ground_state": {"method": "r²SCAN+rVV10", "program": "our DFT code", "energy_above_hull_meV_per_atom": 319, "magnetic_order": "none"}, "notes_on_the_results": {"notes": ["The imaginary modes weren't calculated again with more k-points, although too few can make one where the bands are steep.", "There are imaginary modes at 2 of the 8 wavevectors that were calculated. The lowest calculated mode is 72i cm⁻¹ at N. It moves the atoms mostly across the wavevector. So the crystal, as calculated, would distort at 0 K, unless zero-point motion prevents it. Heat can make such a structure stable, which harmonic phonons can't show.", "The sums over the modes don't count as values, since they need every mode to be real. With every imaginary mode, which is 25.0% of all, taken as a real one of the same size, the sums over the zone give a mean frequency of 50 cm⁻¹, a zero-point energy of 9.3 meV per atom, and at 298 K an entropy of 63.5 and a heat capacity of 24.8 J/(K·mol of atoms).", "The remaining notes are on the crystal's structure and ground state.", "Another structure of this formula, a measured one (COD 9009655) in space group R-3m, whose strongest bonds, judged by their lengths, form layers, lies 319 meV per atom below the crystal."]}, "run_times": {"this_property": ["Our DFT code, r²SCAN+rVV10 single point, 3 runs (1 atom, 24×24×24 k-mesh): 6 to 9 s each on 4 vCPUs (AMD EPYC), summing to 21 s.", "Our DFT code, r²SCAN+rVV10 single point, 8 runs: from 9 s (2 atoms, 6,912 k-points) to 53 s (4 atoms, 3,456 k-points) on 16 vCPUs (AMD EPYC), summing to 4.3 min.", "phonopy, phonon spectrum and thermal properties from given force constants (1 atom): 2 s on 4 vCPUs (AMD EPYC).", "phonopy, phonon density of states from given force constants (1 atom): 3 s on 4 vCPUs (AMD EPYC).", "phonopy, phonon dispersion from given force constants (1 atom): 2 s on 4 vCPUs (AMD EPYC).", "Together these used 70 vCPU-minutes."]}}